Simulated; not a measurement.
{"formula": "CsTiP2S8", "space_group": "Cc", "property": "relaxed structure and formation energy", "method": {"name": "r²SCAN+rVV10", "program": "dft"}, "notes": ["The hull is built from a list of measured and predicted phases of these elements, in the same method. Most of those were relaxed by a learned potential and then loosely by DFT, which in a few left the potential's cell as it was.", "In our tests the cohesive energies of 22 transition metals missed by 0.4 eV per atom on average, and a compound carries its elements' errors in proportion.", "A label such as Cs1 counts that element's sites, in the structure's order.", "Our list of phases has no other structure of this formula, so none was compared.", "The gap in r²SCAN+rVV10 is typically 20 to 30% too narrow, by our tests."], "values": {"formation_energy_eV_per_atom": -0.836, "energy_above_hull_meV_per_atom": 0, "cohesive_energy_eV_per_atom": 3.95, "band_gap_eV": 1.64, "gap_is_direct": true, "least_direct_gap_eV": 1.64, "density_g_per_cm3": 2.58, "volume_Å3_per_atom": 26.82, "magnetic_order": "none", "dimensions_of_bonding": 3, "is_polar": true, "nearest_neighbours_Å": {"P–S": 1.95, "S–S": 2.03, "Ti–S": 2.41, "Cs–S": 3.6}, "neighbours": {"Cs1": "12 S at 3.67 to 4.39 Å [2 more S at 4.74 to 4.82 Å]", "Cs2": "11 S at 3.60 to 4.26 Å [1 more S at 4.64 Å]", "Ti1 and Ti2": "6 S at 2.41 to 2.47 Å [TiS₆ octahedron, angles 79 to 110°]", "P1, P2, P3 and P4": "4 S at 1.95 to 2.16 Å", "S1": "1 P at 2.05 Å, 1 Ti at 2.44 Å (P–S–Ti 86°) and 2 Cs at 3.74 and 4.39 Å", "S2 and S4": "1 P at 1.95 to 1.96 Å and 3 Cs at 3.60 to 3.86 Å", "S3": "1 S at 2.03 Å, 1 P at 2.15 Å (S–S–P 105°) and 2 Cs at 3.69 Å", "S5": "1 P at 2.06 Å, 1 Ti at 2.47 Å (P–S–Ti 88°) and 2 Cs at 3.74 and 3.81 Å", "S6": "1 S at 2.03 Å and 1 P at 2.16 Å (S–S–P 107°)", "S7, S9, S11, S14 and S16": "1 P at 2.04 to 2.06 Å, 1 Ti at 2.42 to 2.46 Å (P–S–Ti 86 to 89°) and 1 Cs at 3.60 to 3.74 Å", "S8, S10 and S12": "1 P at 2.03 to 2.04 Å, 1 Ti at 2.41 to 2.46 Å (P–S–Ti 85 to 88°) and 1 Cs at 4.05 to 4.26 Å", "S13": "1 P at 2.04 Å and 1 Ti at 2.41 Å (P–S–Ti 87°)", "S15": "1 P at 2.05 Å, 1 Ti at 2.44 Å (P–S–Ti 87°) and 2 Cs at 4.07 and 4.29 Å"}, "shortest_distances_of_other_pairs_Å": {"Cs–P": 4.15}, "lowest_mixture_of_other_formulas": [{"formula": "Cs3Ti2P5S18", "space_group": "C2/c", "share_of_atoms": 0.778, "formation_energy_eV_per_atom": -0.871, "structure_is_by_analogy": true}, {"formula": "TiP2S8", "space_group": "P-4n2", "share_of_atoms": 0.153, "formation_energy_eV_per_atom": -0.567, "structure_is_by_analogy": true}, {"formula": "TiS3", "space_group": "P2_1/m", "share_of_atoms": 0.056, "formation_energy_eV_per_atom": -1.161, "structure_is_from": "the Materials Project"}, {"formula": "S", "share_of_atoms": 0.014}], "energy_above_that_mixture_meV_per_atom": -7}, "measured": ["Measured at 220 K: a = 21.971 Å, b = 6.909 Å, c = 17.149 Å and β = 98.78° (Wu and Bensch, Inorganic Chemistry, 2007; COD 4339048). The relaxed volume is 0.1% larger. In the measured cell, the relaxed fractional coordinates put every atom within 0.06 Å of its measured place.", "Measured: volume 26.80 Å³/atom (220 K, diffraction)."], "structure": {"cell": {"a": 22.011, "b": 6.903, "c": 17.126, "beta": 98.38}, "sites": [["Cs", "4a", 0, 0.2048, 0], ["Cs", "4a", 0.1597, 0.2622, 0.7347], ["Ti", "4a", 0.2638, 0.3773, 0.0048], ["Ti", "4a", 0.4158, 0.1554, 0.7478], ["P", "4a", 0.0513, 0.2308, 0.2484], ["P", "4a", 0.1449, 0.364, 0.4936], ["P", "4a", 0.3353, 0.3244, 0.8655], ["P", "4a", 0.3433, 0.1503, 0.1405], ["S", "4a", 0.0172, 0.4919, 0.2792], ["S", "4a", 0.0706, 0.3046, 0.5392], ["S", "4a", 0.0758, 0.0608, 0.3536], ["S", "4a", 0.1182, 0.2435, 0.1851], ["S", "4a", 0.1531, 0.3592, 0.9523], ["S", "4a", 0.1595, 0.1607, 0.4022], ["S", "4a", 0.2302, 0.3241, 0.5584], ["S", "4a", 0.2501, 0.1579, 0.1106], ["S", "4a", 0.2774, 0.1306, 0.9066], ["S", "4a", 0.3171, 0.4208, 0.4181], ["S", "4a", 0.3223, 0.3463, 0.7457], ["S", "4a", 0.3679, 0.3763, 0.0758], ["S", "4a", 0.3718, 0.162, 0.2591], ["S", "4a", 0.381, 0.1026, 0.6082], ["S", "4a", 0.4237, 0.2242, 0.8886], ["S", "4a", 0.4752, 0.4263, 0.7047]], "relaxed_in": "r²SCAN+rVV10", "before_relaxation": {"source": "a measured one from the Crystallography Open Database", "space_group": "Cc", "cell": {"a": 21.971, "b": 6.909, "c": 17.149, "beta": 98.78}, "sites": [["Cs", "4a", 0, 0.2095, 0], ["Cs", "4a", 0.1603, 0.2648, 0.7347], ["Ti", "4a", 0.265, 0.3766, 0.0063], ["Ti", "4a", 0.4167, 0.1581, 0.7497], ["P", "4a", 0.0524, 0.2285, 0.2511], ["P", "4a", 0.147, 0.3625, 0.4932], ["P", "4a", 0.3367, 0.324, 0.8675], ["P", "4a", 0.3436, 0.1476, 0.1424], ["S", "4a", 0.0183, 0.4888, 0.2816], ["S", "4a", 0.0725, 0.3021, 0.5381], ["S", "4a", 0.0775, 0.06, 0.3552], ["S", "4a", 0.1188, 0.2419, 0.1874], ["S", "4a", 0.1544, 0.3608, 0.9525], ["S", "4a", 0.1618, 0.1634, 0.4023], ["S", "4a", 0.2319, 0.3252, 0.5596], ["S", "4a", 0.2504, 0.156, 0.1108], ["S", "4a", 0.2786, 0.1314, 0.9078], ["S", "4a", 0.3188, 0.422, 0.4205], ["S", "4a", 0.3235, 0.3485, 0.7478], ["S", "4a", 0.3688, 0.3736, 0.0789], ["S", "4a", 0.372, 0.1583, 0.2608], ["S", "4a", 0.3814, 0.1052, 0.6107], ["S", "4a", 0.4251, 0.225, 0.8906], ["S", "4a", 0.4761, 0.4274, 0.7071]]}}, "notes_on_the_results": {"notes": ["DFT reaches this structure both by itself and after a learned potential has taken the relaxation's first steps. No distortion of lower symmetry was looked for, except any that an order of spins or orbitals brings, so the crystal may be unstable against one.", "Its formula gives only the ratio of its atoms. Judged by their distances, some form P2S8 groups.", "Through its 6 S, each Ti shares edges with 3 P. Through their 4 S, P1 and P2 each share an edge with 1 Ti. Through their 4 S, P3 and P4 each share edges with 2 Ti. That count leaves out Cs.", "The formation energy is relative to bcc Cs, ω-Ti (lower in r²SCAN+rVV10 than its usual form), black P (measured enthalpies usually start from red P or else from white P, which lies higher) and orthorhombic S₈.", "The relaxed crystal is itself among the listed phases, one from the Materials Project, and the Materials Project or the COD lists a sample in its space group.", "No moments survive from a start with parallel spins.", "The band gap is direct, at Γ."], "on_the_method": {"known_error": "On compounds with a large volume per atom in our tests, it missed measured formation enthalpies by 0.06 eV per atom and volumes by 1.7% on average. Its competing phases and elements may have used any of our builds. Put on one zero, their energies agreed within 0.13 meV per atom in nine of ten, but about one magnetic run in fifty ended in another state."}}, "run_times": {"relaxation_and_ground_state": ["The learned potential PET-MAD, first guess at the structure, which DFT may not use (48 atoms): 26 s on 4 vCPUs (Intel Xeon).", "r²SCAN+rVV10 single point, 3 runs (48 atoms): from 23 s (36 k-points) to 31 s (12 k-points, spin-polarised) on 16 vCPUs (AMD EPYC), summing to 79 s.", "r²SCAN+rVV10 relaxation, 2 runs (48 atoms, 8 steps): 26 s (9 k-points) and 37 s (12 k-points) on 16 vCPUs (AMD EPYC).", "r²SCAN+rVV10 single point with band energies, 2 runs (48 atoms, 10 k-points): 27 s (bands at 11 k-points) and 37 s (bands at 26 k-points) on 16 vCPUs (AMD EPYC).", "Together these used 57 vCPU-minutes."]}}